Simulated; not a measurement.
{"subject": "Segregation of Ti in place of Sc to the coincidence interface of Al3Sc(111) with O-terminated α-quartz SiO2(0001)", "series": ["Guests in place of Sc at the coincidence interface of Al3Sc(111) with O-terminated α-quartz SiO2(0001), in which the guest changes", "Ti in place of Sc at the interfaces of Al3Sc (L12), in which the other material or the faces that meet changes"], "method": "Plane-wave PAW r²SCAN, at a cutoff of 540 eV, with no spin–orbit coupling, zero-point energy or entropy. The periodic cell has 148 sites and one guest for every 0.87 nm² of the interface, 10.0 Å from its images. Its size is fixed, and its second interface, whose atoms are held, is 15.5 Å away across the Al3Sc. The learned potential PET-MAD proposed forms at the interface from 31 starts. r²SCAN relaxed 5 of those forms, mostly the likeliest to be lowest. The perfect crystal, in a cell of 108 sites, was searched likewise. Throughout, the perfect crystal included, the guest replaces one Sc atom. It may prefer another sort of site, which isn't compared here. A guest beside a vacancy wasn't tried, and a large one may lie lower there. Nor was it tried on the sites of the SiO2 or inside that, where it may lie lower. Relaxations ran to 0.015 eV/Å, looser than the program's default, on 4 k-points with a Gaussian smearing of 0.25 eV. Each energy is a single point on 27 k-points, at a smearing of 0.15 eV, with a search for lower electronic states, extrapolated to no smearing. In those the program solves a few k-points and interpolates to the rest, which isn't its default, and the search's trials take a coarser mesh. The other cells' meshes are about as dense. The other methods are such single points on r²SCAN's lowest structures, scaled to their own volume of Al3Sc: PBEsol (510 eV, lengths × 0.9961) and RPBE (510 eV, lengths × 1.0128). Neighbours are an element's atoms up to 1.25 times as far as its nearest. A Bader charge is left out where the program warned that the basins are ill-defined. A segregation energy is a form's energy less that of the guest's lowest form in the perfect crystal, so a negative one means that the interface binds it. Whether the guest would dissolve or precipitate isn't tested.", "known_errors": "In our tests on 6 cases at interfaces, twice the area moved the lowest segregation energy by 0.04 eV on average (8% of the mean size, and at most 0.11 eV), and the change in the work of separation by 0.07 eV on average (8% of the mean size, and at most 0.18 eV). Harder searches on other potentials found a form over 0.05 eV lower, in the bulk or at the interface, in none of 20 random cases, and on the faces in 4 of 20. None of those tests had a compound wire or SiO2. ", "lab_check": "Too few measurements could be compared to pass or fail our segregation energies at interfaces. Against the only one, a loosely measured enthalpy at Al's interface with Al₂O₃, r²SCAN bound the guest too weakly, by 57% of the measured size.", "clean_interface": {"method": "r²SCAN", "surface_cells_of_wire_and_partner": [3, 4], "angle_between_their_shortest_lattice_vectors_deg": 30.0, "wire_strain_percent": 0, "partner_principal_strains_percent": [1.7, 1.7], "wire_thickness_A": 15.5, "partner_thickness_A": 10.6, "wire_atoms_in_a_full_layer": 12, "wire_atoms_added_at_the_interface": 8, "wires_outer_layers": [{"atoms": 8, "spacing_from_the_partners_first_layer_A": 1.27}], "pairs_across_the_interface": {"Al-O": {"shortest_A": 1.75, "within_2.24_A": {"pairs_per_nm2": 10.4, "mean_A": 1.86}}, "Al-Si": {"shortest_A": 2.98}, "Sc-O": {"shortest_A": 2.05, "within_2.83_A": {"pairs_per_nm2": 6.9, "mean_A": 2.21}}, "Sc-Si": {"shortest_A": 3.06, "within_3.37_A": {"pairs_per_nm2": 2.3, "mean_A": 3.07}}}, "parted_face": "The faces keep the interface's own arrangement or number of atoms, so they aren't both perfect.", "work_of_parting_one_layer_within_the_wire_J_m2": 2.08, "bonds_that_the_partners_bare_face_formed_A": {"O-O": [1.46, 1.61, 1.62]}, "partner": "Every layer of it has distorted, by 0.23 to 0.9 Å.", "found_by": "learned potentials' searches over translations and the number of the wire's formula units, with the lowest forms relaxed in r²SCAN. The orientation and termination were chosen, and the interface was kept sharp."}, "in_the_perfect_crystal": [{"form": "in place of Sc", "r²SCAN": {"site_without_the_guest": {"neighbours": "12 Al at a mean 2.89 Å", "Voronoi_volume_A3": 17.1}, "guest_to_neighbours_A": {"Al": [2.85, 2.85, 2.85, 2.85, 2.85, 2.85, 2.85, 2.85, 2.85, 2.85, 2.85, 2.85]}, "guest_Voronoi_volume_A3": 16.4, "largest_move_of_the_host_A": 0.04, "guest_Bader_charge_e": 0.95, "guest_Hirshfeld_moment_muB": 0.0}, "PBEsol": {"guest_Hirshfeld_moment_muB": 0.0}, "RPBE": {"guest_Hirshfeld_moment_muB": 0.0}}], "at_the_interface": [{"form": "in place of Sc, 3.1 Å from the plane", "such_places_per_nm2": 1.15, "r²SCAN": {"site_without_the_guest": {"neighbours": "11 Al at a mean 2.86 Å", "Voronoi_volume_A3": 17.1}, "guest_to_neighbours_A": {"Al": [2.63, 2.74, 2.76, 2.79, 2.82, 2.83, 2.83, 2.84, 2.85, 2.89, 2.94]}, "guest_Voronoi_volume_A3": 16.3, "largest_move_of_the_host_A": 0.08, "guest_Hirshfeld_moment_muB": 0.0, "segregation_energy_eV": -0.2}, "PBEsol": {"guest_Hirshfeld_moment_muB": 0.0}, "RPBE": {"guest_Hirshfeld_moment_muB": 0.0}}, {"form": "in place of Sc, 3.1 Å from the plane", "such_places_per_nm2": 1.15, "r²SCAN": {"site_without_the_guest": {"neighbours": "11 Al at a mean 2.86 Å", "Voronoi_volume_A3": 17.3}, "guest_to_neighbours_A": {"Al": [2.71, 2.76, 2.77, 2.78, 2.81, 2.83, 2.83, 2.83, 2.85, 2.86, 2.86]}, "guest_Voronoi_volume_A3": 16.3, "largest_move_of_the_host_A": 0.14, "guest_Hirshfeld_moment_muB": 0.0, "segregation_energy_eV": -0.17}}, {"form": "in place of Sc, 3.0 Å from the plane (the roomiest site)", "such_places_per_nm2": 1.15, "r²SCAN": {"site_without_the_guest": {"neighbours": "11 Al at a mean 2.96 Å, 2 O at a mean 3.75 Å and 5 Sc at a mean 4.07 Å", "Voronoi_volume_A3": 19.4}, "guest_to_neighbours_A": {"Al": [2.73, 2.76, 2.79, 2.81, 2.82, 2.84, 2.84, 2.85, 2.89, 2.92]}, "guest_Voronoi_volume_A3": 17.8, "largest_move_of_the_host_A": 0.38, "guest_Hirshfeld_moment_muB": 0.0, "segregation_energy_eV": 0.03}}, {"form": "off its site, 1.1 Å from the plane, with one Sc site (the tightest) left empty 2.0 Å away", "such_places_per_nm2": 1.15, "r²SCAN": {"site_without_the_guest": {"neighbours": "3 O at a mean 2.12 Å", "Voronoi_volume_A3": 17.0}, "guest_off_that_site_A": 1.97, "guest_to_neighbours_A": {"O": [2.14, 2.24], "Al": [2.61, 2.71, 2.79, 3.08], "Si": [2.82]}, "guest_Voronoi_volume_A3": 18.3, "largest_move_of_the_host_A": 1.82, "guest_Hirshfeld_moment_muB": 1.32, "segregation_energy_eV": 0.92}}, {"form": "in place of Sc, 0.6 Å from the plane", "such_places_per_nm2": 1.15, "r²SCAN": {"site_without_the_guest": {"neighbours": "2 O at a mean 2.13 Å and 6 Al at a mean 2.97 Å", "Voronoi_volume_A3": 18.4}, "guest_to_neighbours_A": {"O": [2.01, 2.24], "Al": [2.7, 2.72, 2.8, 2.81, 2.98, 3.15]}, "guest_Voronoi_volume_A3": 17.1, "largest_move_of_the_host_A": 0.14, "guest_Hirshfeld_moment_muB": 0.87, "segregation_energy_eV": 0.99}}], "lowest_form": {"segregation_energy_eV": {"r²SCAN": -0.2, "PBEsol": -0.21, "RPBE": -0.19}, "agreement": "The methods agree on the sign. In r²SCAN, PBEsol and RPBE the interface binds the guest. They span 0.02 eV, or 10% of the largest."}, "cohesion": {"method": "The cell is parted between its two materials by 13 Å of vacuum, with a dipole correction, and relaxed. The change in the work of separation is the guest's energy on the faces less that in its lowest form at the interface (Rice and Wang's measure), so a positive one strengthens it and a negative one embrittles it. This is ideal brittle parting, with no plasticity, and it matters only as far as the guest gathers there. r²SCAN relaxed 2 of the potential's forms on the faces. The two materials stay joined at the cell's second interface.", "lab_check": "This sort missed its lab check, of the sign of a guest's effect on adhesion. With the guest in the lowest form that counted on either face, r²SCAN (in some cases r²SCAN+rVV10) had the right sign in 12 of 13 cases where it lowers a measured adhesion, and in 6 of 11 where it raises one (3 of 11 before we found values on oxides' faces unsound, and stopped counting them). With the guest kept on the wire's face those were 9 of 13 and 9 of 11. Most of the measurements are loose, and a bare face can be far more reactive than a real one.", "doubts": ["The bare oxygen-rich face is far more reactive than a real one, and the lowest way of pairing its oxygens wasn't searched for.", "Some of these results are doubtful; see the notes after them."], "with_the_guest_on_the_face_of_the_wire": {"form": "in place of Sc, 2.6 Å beneath the outermost plane of the face of Al3Sc", "r²SCAN": {"site_without_the_guest": {"neighbours": "11 Al at a mean 2.91 Å", "Voronoi_volume_A3": 18.9}, "guest_to_neighbours_A": {"Al": [2.76, 2.77, 2.78, 2.82, 2.84, 2.84, 2.84, 2.86, 2.88, 2.89, 2.95]}, "guest_Voronoi_volume_A3": 17.4, "largest_move_of_the_host_A": 0.2, "guest_Bader_charge_e": 0.92, "guest_Hirshfeld_moment_muB": 0.0, "change_in_work_function_eV": 0.0, "segregation_energy_eV": -0.03}, "PBEsol": {"guest_Hirshfeld_moment_muB": 0.0}, "RPBE": {"guest_Hirshfeld_moment_muB": 0.0}, "change_in_work_of_separation_eV_per_guest": {"r²SCAN": 0.17, "PBEsol": 0.17, "RPBE": 0.16}, "at_this_coverage": {"r²SCAN": {"J_m2": 0.03, "percent_of_the_clean_work": 0.5}}, "agreement": "The methods agree on the sign. In r²SCAN, PBEsol and RPBE it raises the work of this parting, which may not be the easiest. They span 0.01 eV, or 6% of the largest."}, "with_the_guest_on_the_face_of_the_other_material": "No value is given. That parting may be the easier one.", "notes_on_the_results": {"doubts": ["In r²SCAN, PBEsol and RPBE, on the faces, the cell without the guest is magnetic, and the guest can change its moments.", "The clean Al3Sc parts more easily within itself, so this isn't where the joint would break, and its own atoms may also gain by staying on the other face.", "So its faces are metastable, and the value of a guest that disturbs them is unsure by up to about 3.8 eV."]}}, "structure": {"about": "The lowest form at the interface, relaxed in r²SCAN, in Å, from the guest outwards. The interface is normal to z.", "cell": [[8.669, 5.005, 0.0], [-8.669, 5.005, 0.0], [-0.989, 0.614, 26.076]], "atoms": "Ti 0.00 0.00 0.00; Al -0.22 -1.49 2.16; Al -0.02 1.63 -2.21; Al 0.40 1.07 2.51; Al 1.40 -0.88 -2.25; Al -1.47 -0.89 -2.23; Al -1.43 2.44 0.17; Al 2.83 -0.11 0.12; Al -2.84 -0.06 0.10; Al 1.41 2.46 0.29; Al 1.37 -2.55 0.07; Al -1.45 -2.55 0.06; O -1.18 1.42 3.38; Sc 2.86 1.62 -2.22; Sc -2.91 1.64 -2.25; Sc -2.81 0.09 2.97; Sc -0.01 -3.42 -2.27; O -1.69 -1.55 3.45; Sc 2.64 -2.02 2.57; O 1.37 1.19 4.00; Al 0.60 -3.92 2.54; Al 1.43 4.11 -2.19; Al -4.25 2.37 0.33; Al 1.42 0.79 -4.60; Al -0.06 4.87 0.30; Al -4.21 -2.50 0.03; Al 4.27 -0.91 -2.22; Al -1.46 0.80 -4.62; Al 4.30 0.70 2.27; Al -0.02 -1.71 -4.62; O 3.47 -0.39 3.50; Al 2.87 -3.40 -2.21; Al -4.35 -0.88 -2.23; Al 3.32 3.06 2.36; Si 2.48 0.25 4.64; Si -1.66 2.41 4.58; Si -1.47 -2.71 4.59; O -0.80 -4.00 3.81; Sc -0.01 3.29 -4.60; Sc 2.87 -1.73 -4.58; O 1.83 -1.12 5.26; Sc -2.89 -1.70 -4.61; Sc 5.75 -0.07 0.05; Sc -5.79 -0.04 0.16; O -2.27 3.72 3.96; O -4.72 -0.70 3.64; O -2.82 1.38 5.18; O -0.59 -2.03 5.77; Al 2.88 3.29 -4.58; Al 4.32 0.78 -4.60; Al -4.34 0.79 -4.61; O -0.59 2.77 5.72; Al 1.44 -4.23 -4.59; Al 5.77 1.62 -2.29; Si 0.77 -1.45 6.43; O 1.74 3.91 5.08; O 3.36 0.98 5.76; O -2.85 -3.25 5.22; Sc -0.02 -0.04 -6.99; Si 0.73 3.50 6.29; Al 6.78 -0.15 2.68; O 0.56 -0.11 7.32; Si -5.87 0.02 4.57; Al 2.87 -0.06 -6.93; Al 1.40 2.47 -6.97; Al 1.41 -2.56 -6.97; Al -1.47 2.46 -7.00; Al -2.90 -0.03 -7.01; Al 5.76 -1.71 -4.62; Al -1.46 -2.54 -7.00; Al 7.21 -0.89 -2.25; O -6.60 1.15 3.64; Si -3.83 1.27 6.48; O 1.39 2.45 7.33; O -5.22 0.74 5.86; O 1.37 -2.63 7.33; Si 4.76 1.43 6.39; O -3.27 0.22 7.57; Si 0.97 1.17 8.24; Al 4.32 2.46 -6.94; Al 4.33 -2.57 -6.97; O -3.99 2.74 7.11; O -4.20 -2.20 7.19; Al 7.22 0.79 -4.64; Si 0.95 -4.00 8.07; Sc -5.81 -0.07 -6.96; Sc 5.77 -0.03 -6.99; Si -3.50 -1.23 8.27; O 5.32 0.28 7.38; O -2.09 -1.89 8.68; O -0.33 1.56 9.12; Al 1.42 -0.91 -9.29; O 2.22 0.84 9.21; Al -1.49 -0.85 -9.36; Al 0.01 1.68 -9.38; O -2.10 3.47 8.78; Si 5.15 -1.13 8.16; Sc 2.84 1.59 -9.22; O -0.17 -3.67 9.18; Sc -0.02 -3.44 -9.43; Sc -2.91 1.68 -9.48; O 4.02 -1.03 9.32; Al 4.30 -0.85 -9.25; Al 2.87 -3.38 -9.23; Si -1.26 -2.68 9.82; Si -1.39 2.50 9.87; Al -4.32 -0.90 -9.30; Al 1.49 4.11 -9.45; O -4.47 -1.13 9.57; Si 3.06 -0.11 10.23; O -0.56 -1.53 10.70; O -6.38 0.44 8.76; O -8.30 -0.11 7.05; O -2.49 1.56 10.57; Al 5.72 1.65 -9.40; Al 8.65 -0.05 -7.00; O 2.01 -1.03 11.05; O -2.23 -3.67 10.65; O -0.67 3.47 10.95; Si -5.66 -0.16 10.07; Al 0.10 -1.60 -11.53; Si 0.51 -0.86 11.69; Al -1.29 0.77 -11.75; Al 7.20 -0.88 -9.38; O 3.96 0.81 11.23; Sc 2.92 -1.73 -11.52; O 0.26 0.66 12.08; O -5.04 1.01 10.96; Sc -0.08 3.40 -11.79; Al 4.17 0.70 -11.55; Si -3.70 1.60 11.66; Sc -2.89 -1.65 -11.88; Al 2.99 3.18 -11.58; Al 1.37 0.75 -12.33; Al -4.66 0.71 -11.54; Al -1.58 -4.09 -11.67; Si 0.54 4.09 11.81; Al 1.46 -4.11 -12.11; O -6.77 -0.94 10.96; Si 5.40 1.19 11.87; O -3.98 3.07 12.18; O 1.36 -2.35 -12.96; O 1.71 2.53 -12.91; O -3.30 0.62 12.92; O -3.18 -2.49 12.80; Al 5.68 -1.87 -12.25; O 6.90 -0.49 -12.99; O -8.60 0.45 12.54"}, "run_times": ["relaxations with the learned potential PET-MAD, which propose the guest's sites, 3 runs (108 to 148 atoms): 64 to 443 s each on 16 vCPUs (AMD EPYC).", "r²SCAN relaxation, 12 runs (108 to 148 atoms): 58 to 644 s each on 8 vCPUs (AMD EPYC, Intel Xeon).", "r²SCAN single point, with a search for lower electronic states, in the DFT code, 2 runs (108 atoms): 312 to 1,059 s each on 8 vCPUs (AMD EPYC, Intel Xeon).", "PBEsol stresses of the perfect crystal, for its lattice, in the DFT code (4 atoms): 5 s on 16 vCPUs (AMD EPYC).", "PBEsol single point, with a search for lower electronic states, in the DFT code, 2 runs (108 atoms): 146 to 149 s each on 8 vCPUs (AMD EPYC, Intel Xeon).", "RPBE stresses of the perfect crystal, for its lattice, in the DFT code (4 atoms): 5 s on 16 vCPUs (AMD EPYC).", "RPBE single point, with a search for lower electronic states, in the DFT code, 2 runs (108 atoms): 171 to 191 s each on 8 vCPUs (AMD EPYC, Intel Xeon).", "r²SCAN single point, with a search for lower electronic states, in the DFT code, 2 runs (148 atoms): 32 to 56 s each on one H200.", "r²SCAN single point, with a search for lower electronic states, in the DFT code, 5 runs (148 atoms): 386 to 1,130 s each on 16 vCPUs (AMD EPYC, Intel Xeon).", "r²SCAN single point, with a search for lower electronic states, in the DFT code, 3 runs (148 atoms): 29 to 69 s each on one H100.", "PBEsol single point, with a search for lower electronic states, in the DFT code, 2 runs (148 atoms): 19 to 36 s each on one H100.", "PBEsol single point, with a search for lower electronic states, in the DFT code, 2 runs (148 atoms): 16 to 32 s each on one H200.", "RPBE single point, with a search for lower electronic states, in the DFT code, 2 runs (148 atoms): 33 to 40 s each on one H100.", "RPBE single point, with a search for lower electronic states, in the DFT code, 2 runs (148 atoms): 18 to 41 s each on one H200.", "r²SCAN relaxation (148 atoms): 34 s on one H200.", "r²SCAN relaxation, 2 runs (148 atoms): 27 to 31 s each on one H100.", "r²SCAN relaxation (148 atoms): 524 s on 16 vCPUs (AMD EPYC)."]}